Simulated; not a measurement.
{"formula": "FrCmPo2", "space_group": "R-3m", "property": "orbital make-up of the electronic states", "method": {"name": "r²SCAN+rVV10, with Löwdin's projections of the states", "program": "our DFT code", "known_error": "In our tests on 61 crystals, our DFT code and VASP agreed within 0.05 eV on a centre and 1 point on a share nine times in ten, but another choice of orbitals often changes a share by 10 to 60% of itself, and typically moves a centre by 0.1 eV, or by 0.3 for an early metal's d and 0.7 for a metal's p."}, "notes": ["Our DFT code projects the states on free atoms' orbitals, made orthogonal by Löwdin's method, and our own script averages over energy, so counts and shares are approximate.", "A shell's centre is the mean energy of the middle 80% of its filled states, over all its element's atoms, and its marks are the means around their 10% and 90% points. Its count includes its share of the bonds, so a formally empty shell has one too.", "Energies are from the valence-band top, and states are counted down to −12 eV, or −17 for Cm 6d and Po 6p. A shell may have gaps between its marks, so its centre is a mean and needn't be a level. Weight in a distant band can pull a mark far out, and the centre too.", "In reality the 5f states of Cm are much changed by spin–orbit coupling and by correlation, which are left out, so their figures are only a rough guide.", "The shares of the highest filled and the lowest empty state are means over any states that are degenerate with them. Those within 0.3 eV can differ, since a flatter band nearby can outweigh that state.", "The rest of the states lies in shells that aren't named, such as most elements' outer s, or in no orbital, as between the atoms. Most metals' empty p shells aren't projected on, so their neighbours' counts and shares take in part of that weight.", "The d shell of Cm is wide enough to take in part of the neighbours' states, so its weight in the filled states can be too high.", "These states are calculated without spin–orbit coupling, which would split Po 6p, and could mix or swap the make-up of the band edges.", "The remaining notes are on the crystal's structure and ground state.", "Nearly all the compounds of Cm, Fr and Po from which the hull is built are copies of like elements' compounds, so a missing competing phase is likelier than usual.", "The ground state's two gaps alone don't show whether spin–orbit coupling has inverted the bands.", "Without spin–orbit coupling, the gap in r²SCAN+rVV10 of a compound of Pb, Bi or Po can be far wider than the real one, as it is in PbTe and Bi₂Te₃.", "With spin–orbit coupling a gap in r²SCAN+rVV10 is usually too narrow, unless the bands are inverted, so it needn't be nearer the real one than the gap without.", "r²SCAN+rVV10 can choose the wrong magnetic order, or give one to a crystal that really has none."], "structure": {"cell": {"a": 4.683, "c": 27.659}, "sites": [["Fr", "3a", 0, 0, 0], ["Cm", "3b", 0, 0, 0.5], ["Po", "6c", 0, 0, 0.2309]], "relaxed_in": "r²SCAN+rVV10", "starting_structure": "a guess, made by putting other elements into another crystal's structure, with its cell estimated from like compounds, by learned potentials and a fit to DFT's volumes"}, "values": {"filled_shells": {"Cm 6d": {"electrons_per_atom": 1.8, "centre_eV": -2.38, "lower_mark_eV": -10.2, "upper_mark_eV": -1.0}, "Cm 5f": {"electrons_per_atom": 7.1, "centre_eV": -3.42, "lower_mark_eV": -3.5, "upper_mark_eV": -3.2}, "Po 6p": {"electrons_per_atom": 4.7, "centre_eV": -1.54, "lower_mark_eV": -2.9, "upper_mark_eV": -0.6}}, "shares_within_0.3_eV_of_the_valence_band_top_percent": {"Po 6p": 84, "Cm 5f": 9, "Cm 6d": 4, "the rest": 2}, "shares_within_0.3_eV_of_the_conduction_band_bottom_percent": {"Cm 5f": 46, "Cm 6d": 37, "Po 6p": 3, "the rest": 14}, "shares_of_the_highest_filled_state_percent": {"Po 6p": 87, "Cm 5f": 12, "the rest": 1}, "shares_of_the_lowest_empty_state_percent": {"Cm 6d": 71, "Po 6p": 3, "the rest": 26}}, "ground_state": {"method": "r²SCAN+rVV10", "program": "our DFT code", "energy_above_hull_meV_per_atom": 0, "magnetic_order": "antiferromagnetic"}, "run_times": {"this_property": ["Our DFT code, r²SCAN+rVV10 single point with density of states (8 atoms, 108 k-points, 1,008-point k-mesh for the density of states, spin-polarised): 2.2 min on 16 vCPUs (Intel Xeon)."]}}